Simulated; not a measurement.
{"material": "A free film of polar orthorhombic (Pca2₁) ZrO2 with (100) faces, 6 layers of cations thick, at its crystal's own lattice, with 2 × (HCl taken up) on each face of the cell", "series": ["A free film of polar orthorhombic (Pca2₁) ZrO2 with (100) faces, 6 layers of cations thick, at its crystal's own lattice, with both faces ended alike. What changes is the ending.", "A free film of a compound in the phase polar orthorhombic (Pca2₁) with (100) faces, 6 layers of cations thick, at its crystal's own lattice, with 2 × (HCl taken up) on each face of the cell. What changes is the compound.", "A free film of ZrO2 with faces that come from the fluorite cube's {100}, 6 layers of cations thick, at its crystal's own lattice, with 2 × (HCl taken up) on each face of the cell. What changes is the phase and its face.", "A free film of polar orthorhombic (Pca2₁) ZrO2 with (100) faces, 6 layers of cations thick, at its crystal's own lattice, with n × (HCl taken up) on each face of the cell. What changes is the number n."], "method": "Plane-wave PAW DFT in VASP 6.6.1, with static nuclei and a 600 eV cutoff, on a neutral periodic film of Zr12O24Cl4H4 with 14 Å of vacuum and a dipole correction. It was cut from the crystal's r²SCAN+rVV10 structure (indexed on a cell of 5.273, 5.062 and 5.085 Å at 90.0°, 90.0° and 90.0°), with a face of 5.062 × 5.085 Å at 90.0°. Energies are on a 2×2 k-mesh that is shifted off Γ. Levels are on a 2×2 one with Γ, which can miss a band's edge, and so are HSE06's energies, as differences from r²SCAN+rVV10's. One-shot HSE06 is HSE06's energy and levels on r²SCAN+rVV10's orbitals, without self-consistency. There is no vibrational energy, substrate or electrode. The learned potential PET-MAD, with an electrostatic term of ours, relaxed 483 arrangements of a face on 1 cut of the crystal, with the inside held, and then 29 whole films. With its steps, r²SCAN+rVV10 relaxed 2 structures, and this is the lowest that keeps the phase. The others ended +0.17 eV from it. No larger cell was searched, and no other phase unless the film fell into it. Every atom was free, with no symmetry. The other functionals' values are single points on that structure and on its crystal's. By our own marks, a film keeps its phase if at most a twentieth of its middle layers' bonds break, as few are new, and as vectors they lie within 0.35 Å of the crystal's on average. A bond that moves by over 1.2 Å counts as broken.", "known_errors": ["We have no measured energy for this sort of ending.", "The crystals' ionisation energies in HSE06, one-shot or self-consistent, against 9 from photoemission on oxides and GaN: 7% off on average (our mark is 10%), and 3 are too large in size; the changes between them are 71% off (mark 50%), and 24 of 27 go the right way. This missed our marks.", "A search with twice the effort, from another seed, found a lower form, by over 0.02 J/m², in 3 of 34 films with an ending or moved ions that keep their phase. The largest gain was 0.09 J/m², or 8% of their mean surface energy.", "The records give the forms so found, but a film with no such start may have missed as much.", "With hydrogen on the faces, the levels depend on which of several nearly tied arrangements is lowest. In 33 of our first 94 watered films with several forms, those within 0.1 eV of each other differed by over 0.5 eV in the vacuum's step, and by up to 1.9 eV, or 30% of an ionisation energy.", "In PBEsol, Quantum ESPRESSO's energies for each area differ from VASP's by 1.1% on average, in 82 of our bare films.", "On average over the 319 of our bare ZrO2 films that had both, one-shot HSE06 differs from self-consistent HSE06 by 0.2% in the energy for each area, +0.05 eV (+0.6%) in the ionisation energy and +0.12 eV (+2.4%) in the gap."], "doubts": ["Some of these results are doubtful; see the notes after them."], "thickness_at_the_crystal's_density_nm": 1.58, "r²SCAN+rVV10_phase": "Of the 42 bonds that its middle has as cut, it has broken 0, and it has made 0 new. As vectors they lie 0.04 Å from the crystal's. The coordination there is 6.7. So it keeps its phase.", "energies": {"about": "The film's energy over that of its crystal and the gases, for the area of its two faces, so it's their mean. The cell takes up 4 HCl, as free molecules at 0 K.", "surface_energy_J_per_m2": {"r²SCAN+rVV10": -0.094, "r²SCAN": -0.07, "PBEsol": -0.122, "LDA": -0.419, "one-shot HSE06": -0.009, "HSE06": -0.013}, "the_compound's_usual_phase": "monoclinic (P2₁/c)", "the_film's_energy_over_that_phase's_crystal_and_the_gases_meV_per_cation": {"r²SCAN+rVV10": 9.5, "r²SCAN": 31.2, "PBEsol": 19.5, "LDA": -72.2, "one-shot HSE06": 59.9, "HSE06": 59.2}, "its_own_crystal's_part_of_that_meV_per_cation": {"r²SCAN+rVV10": 34.8, "r²SCAN": 50.0, "PBEsol": 52.3, "LDA": 40.1, "one-shot HSE06": 62.4, "HSE06": 62.7}, "coverage": "7.77 × (HCl taken up) per nm²", "energy_of_the_change_from_the_bare_film_eV": {"for": "each (HCl taken up)", "r²SCAN+rVV10": -1.494, "r²SCAN": -1.265, "PBEsol": -1.268, "LDA": -1.732, "one-shot HSE06": -1.11, "HSE06": -1.114, "methods_agree_on_the_sign": "yes"}}, "r²SCAN+rVV10_stress": {"about": "The film's stress beyond its crystal's, as the mean of its two faces. It's positive where a face would shrink, and x is along the cell's first axis.", "surface_stress_N_per_m": {"xx": -4.49, "yy": -4.7, "xy": 1.36}}, "r²SCAN+rVV10_polarisation": {"cations'_mean_shift_against_the_anions_along_x_y_and_the_normal_A": {"in_the_crystal": [0.0, -0.289, 0.0], "in_the_film's_middle": [0.001, -0.272, 0.0]}, "about_that_shift": "The film's is the crystal's, plus the mean change in each middle cation's offset from the centre of the 8 anions that are its nearest in the unstrained crystal.", "that_shift_in_the_middle_along_the_crystal's_as_percent_of_it": 94}, "levels_eV": {"the_top's_vacuum_over_the_bottom's": {"r²SCAN+rVV10": 0.0, "r²SCAN": 0.0, "PBEsol": 0.0, "LDA": 0.0, "HSE06": 0.0}, "about_the_edges": "Against the vacuum beside each face. The film's own edges are its last filled and first empty levels, wherever in the film they lie. The crystal's edges are those of the bulk, placed by the mean potential at the middle layers' cations, so they leave out surface states and confinement.", "the_film's_own_edges": {"r²SCAN+rVV10": {"top": {"ionisation_energy": 8.0, "electron_affinity": 4.43}, "bottom": {"ionisation_energy": 8.0, "electron_affinity": 4.43}, "gap": 3.57}, "one-shot HSE06": {"top": {"ionisation_energy": 8.66, "electron_affinity": 3.96}, "bottom": {"ionisation_energy": 8.66, "electron_affinity": 3.96}, "gap": 4.69}, "HSE06": {"top": {"ionisation_energy": 8.61, "electron_affinity": 4.06}, "bottom": {"ionisation_energy": 8.61, "electron_affinity": 4.06}, "gap": 4.55}}, "the_crystal's_edges": {"r²SCAN+rVV10": {"top": {"ionisation_energy": 8.83, "electron_affinity": 4.45}, "bottom": {"ionisation_energy": 8.83, "electron_affinity": 4.45}, "gap": 4.38}, "one-shot HSE06": {"top": {"ionisation_energy": 9.58, "electron_affinity": 3.97}, "bottom": {"ionisation_energy": 9.58, "electron_affinity": 3.97}, "gap": 5.61}, "HSE06": {"top": {"ionisation_energy": 9.6, "electron_affinity": 4.1}, "bottom": {"ionisation_energy": 9.6, "electron_affinity": 4.1}, "gap": 5.51}}, "change_in_the_crystal's_ionisation_energy_from_the_bare_film_as_the_faces'_mean": {"r²SCAN+rVV10": 1.05, "one-shot HSE06": 1.05, "HSE06": 1.06, "methods_agree_on_the_sign": "yes"}}, "r²SCAN+rVV10_structure": {"about": "Coordinations are Hoppe's effective ones, with their weighted bond lengths. An anion's charge is Bader's, with its hydrogens'. A face's anions are those down to 1.2 Å under its outer layer of cations.", "space_group_within_0.05_A": "Pc", "its_cut_leaves_two_like_faces": true, "the_crystal": {"coordination": 6.8, "bond_A": 2.148, "bader_charge_e": 2.68, "anions": ["4 O on 3 cations at 2.12 Å, -1.33 e", "4 O on 4 cations at 2.19 Å, -1.35 e"]}, "layers_of_cations_from_the_top": {"coordination": [6.4, 6.6, 6.7, 6.7, 6.6, 6.4], "bond_A": [2.184, 2.141, 2.144, 2.144, 2.141, 2.184], "bader_charge_e": [2.64, 2.68, 2.68, 2.68, 2.68, 2.64]}, "spacings_between_them_A": [2.659, 2.644, 2.642, 2.644, 2.659], "their_changes_from_the_crystal's_percent": [0.8, 0.3, 0.2, 0.3, 0.8], "each_face's_anions_and_any_foreign_ones_inside": {"top": ["1 Cl on 1 cation at 2.53 Å, -0.68 e", "1 Cl on 2 cations at 2.68 Å, -0.66 e", "1 O on 3 cations at 2.11 Å, -1.31 e", "1 O on 4 cations at 2.21 Å, -1.35 e", "2 OH on 2 cations at 2.07 Å, -0.65 e"], "bottom": ["1 Cl on 1 cation at 2.52 Å, -0.68 e", "1 Cl on 2 cations at 2.68 Å, -0.66 e", "1 O on 3 cations at 2.11 Å, -1.31 e", "1 O on 4 cations at 2.21 Å, -1.35 e", "2 OH on 2 cations at 2.07 Å, -0.65 e"]}, "cell_A": [[5.062, 0.0, 0.0], [0.0, 5.085, 0.0], [0.0, 0.0, 32.1]], "fractional_positions": {"Cl": "0.0627 0.1129 0.7821; 0.5752 0.5417 0.7679; 0.5752 0.0430 0.2321; 0.0629 0.6143 0.2179", "H": "0.6126 0.0642 0.7645; 0.1119 0.6933 0.7542; 0.1119 0.1945 0.2458; 0.6128 0.5656 0.2356", "O": "0.5491 0.0387 0.7362; 0.0850 0.6308 0.7257; 0.9469 0.1035 0.6825; 0.4676 0.4938 0.6700; 0.4731 0.9953 0.6597; 0.9378 0.6016 0.6465; 0.0669 0.1024 0.6008; 0.5366 0.5019 0.5865; 0.5369 0.0019 0.5783; 0.0668 0.6043 0.5636; 0.9349 0.1056 0.5187; 0.4654 0.5016 0.5038; 0.4655 0.0016 0.4962; 0.9349 0.6057 0.4813; 0.0668 0.1046 0.4364; 0.5369 0.5023 0.4218; 0.5366 0.0024 0.4135; 0.0669 0.6030 0.3992; 0.9378 0.1024 0.3535; 0.4732 0.4961 0.3403; 0.4676 0.9947 0.3301; 0.9470 0.6045 0.3175; 0.0851 0.1320 0.2743; 0.5493 0.5401 0.2638", "Zr": "0.2518 0.2590 0.7131; 0.7268 0.7555 0.6996; 0.7356 0.2488 0.6284; 0.2662 0.7500 0.6187; 0.2671 0.2494 0.5460; 0.7351 0.7501 0.5363; 0.7350 0.2502 0.4637; 0.2671 0.7496 0.4540; 0.2663 0.2506 0.3814; 0.7357 0.7495 0.3716; 0.7268 0.2565 0.3004; 0.2517 0.7601 0.2869"}}, "notes_on_the_results": {"doubts": ["The bare film that its change counts from is only metastable, 0.03 J/m² over one that has left the phase, in r²SCAN+rVV10."]}, "run_times": ["a crystal's r²SCAN+rVV10 relaxation in VASP, with steps from PET-MAD, 2 runs (12 atoms): 274 to 1,361 s each on 16 vCPUs (AMD EPYC).", "a search of the faces with the learned potential PET-MAD, 5 runs (36 to 44 atoms): 116 to 222 s each on 16 vCPUs (AMD EPYC, Intel Xeon).", "a film's r²SCAN+rVV10 relaxation in VASP, with steps from PET-MAD, 4 runs (36 to 44 atoms): 494 to 1,897 s each on 16 vCPUs (AMD EPYC).", "relaxations with the learned potential PET-MAD, 3 runs (36 to 44 atoms): 30 to 49 s each on 8 vCPUs (AMD EPYC, Intel Xeon).", "a film's single points in VASP, in r²SCAN+rVV10, r²SCAN, PBEsol and the LDA, with Bader's charges by critic2, 2 runs (36 to 44 atoms): 513 to 761 s each on 16 vCPUs (Intel Xeon).", "a film's one-shot HSE06 single point in VASP, after one in r²SCAN+rVV10, 2 runs (36 to 44 atoms): 331 to 353 s each on 16 vCPUs (AMD EPYC).", "a film's HSE06 single point in VASP, after one in r²SCAN+rVV10, 2 runs (36 to 44 atoms): 2,186 to 2,914 s each on 32 vCPUs (AMD EPYC, Intel Xeon).", "a crystal's single points in VASP, in r²SCAN+rVV10, r²SCAN, PBEsol and the LDA, with Bader's charges by critic2 (12 atoms): 202 s on 8 vCPUs (AMD EPYC).", "a crystal's one-shot HSE06 single point in VASP, after one in r²SCAN+rVV10, 3 runs (12 atoms): 118 to 197 s each on 8 vCPUs (AMD EPYC).", "a crystal's HSE06 single point in VASP, after one in r²SCAN+rVV10 (12 atoms): 620 s on 16 vCPUs (AMD EPYC).", "a crystal's single points in VASP, in r²SCAN+rVV10, r²SCAN, PBEsol and the LDA, with Bader's charges by critic2, 2 runs (12 atoms): 179 to 240 s each on 16 vCPUs (AMD EPYC).", "a crystal's HSE06 single point in VASP, after one in r²SCAN+rVV10, 2 runs (12 atoms): 1,148 to 1,197 s each on 32 vCPUs (AMD EPYC).", "a molecule's r²SCAN+rVV10 relaxation in VASP, and its single points in the other functionals (2 atoms): 239 s on 16 vCPUs (AMD EPYC)."]}